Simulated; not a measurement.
{"formula": "YTiO3", "space_group": "Pnma", "property": "infrared spectrum", "method": {"name": "PBEsol+U (U = 4 eV on Ti), from the harmonic vibrations at Γ and the Born charges", "program": "dft", "known_error": "In our tests of r²SCAN on 200 measured infrared and Raman lines of 41 crystals, half of the frequencies were within 1.6% and nine in ten within 7%, soft ones worst, but no intensity was compared with a measurement; none of those tests was in PBEsol+U."}, "notes": ["By symmetry, the optical modes are 7Ag + 5B1g + 7B2g + 5B3g, seen in Raman spectra alone; 9B1u + 7B2u + 9B3u, seen in infrared spectra alone; and 8Au, seen in neither.", "The lines are at their harmonic, transverse frequencies. Stability away from Γ wasn't calculated. Only some are described one by one, mostly the strongest. Intensities are areas, averaged over directions and for a mole of the formula as it's written. A relative one has the largest as 100, and is null where symmetry forbids the line. Brackets give the direction of the field that is absorbed. Only the main shares of the kinetic energy are given. A line with no motion named may still stretch bonds.", "The remaining notes are on the crystal's structure and ground state.", "r²SCAN+U can choose the wrong magnetic order, or give one to a crystal that really has none.", "A U can give moments to a compound with one d electron that really has none, as it does the metal SrVO₃, and VO₂, whose ions really pair."], "caution": "The crystal's structure or ground state is in some doubt; see the notes after the results.", "values": {"infrared_active_lines": 25, "strongest_line_cm-1": 425, "its_intensity_km_per_mol": 802, "total_intensity_km_per_mol": 4866, "highest_polar_longitudinal_frequency_cm-1": 684, "lines": [{"frequency_cm-1": 107, "symmetry": "Au", "relative_intensity": null, "raman_active": false, "kinetic_energy": "Y 67%, O 24%"}, {"frequency_cm-1": 199, "symmetry": "B1u (∥ c)", "relative_intensity": 34, "raman_active": false, "kinetic_energy": "Y 42%, O 37%, Ti 21%"}, {"frequency_cm-1": 315, "symmetry": "B2u (∥ b)", "relative_intensity": 39, "raman_active": false, "kinetic_energy": "Ti 60%, O 36%"}, {"frequency_cm-1": 378, "symmetry": "B3u (∥ a)", "relative_intensity": 75, "raman_active": false, "kinetic_energy": "Ti 53%, O 40%"}, {"frequency_cm-1": 387, "symmetry": "B2u (∥ b)", "relative_intensity": 69, "raman_active": false, "kinetic_energy": "O 73%, Ti 24%", "motion": "stretches Ti–O"}, {"frequency_cm-1": 425, "symmetry": "B1u (∥ c)", "relative_intensity": 100, "raman_active": false, "kinetic_energy": "O 72%, Ti 27%", "motion": "stretches Ti–O"}, {"frequency_cm-1": 512, "symmetry": "B3u (∥ a)", "relative_intensity": 53, "raman_active": false, "kinetic_energy": "O 90%", "motion": "stretches Ti–O"}, {"frequency_cm-1": 517, "symmetry": "B2u (∥ b)", "relative_intensity": 42, "raman_active": false, "kinetic_energy": "O 94%", "motion": "stretches Ti–O"}, {"frequency_cm-1": 538, "symmetry": "B1u (∥ c)", "relative_intensity": 38, "raman_active": false, "kinetic_energy": "O 88%", "motion": "stretches Ti–O"}, {"frequency_cm-1": 658, "symmetry": "B3g", "relative_intensity": null, "raman_active": true, "kinetic_energy": "O 100%", "motion": "stretches Ti–O"}], "all_absorbing_lines_cm-1": [132, 149, 151, 199, 200, 231, 263, 300, 309, 315, 321, 342, 342, 355, 378, 387, 422, 425, 457, 497, 506, 512, 517, 538, 546], "their_relative_intensities": [2, 3, 34, 34, 5, 23, 2, 6, 24, 39, 1, 0, 6, 21, 75, 69, 9, 100, 22, 0, 0, 53, 42, 38, 0]}, "structure": {"cell": {"a": 5.725, "b": 7.613, "c": 5.332}, "sites": [["Y", "4c", 0.0749, 0.25, 0.4768], ["Ti", "4a", 0, 0, 0], ["O", "4c", 0.4553, 0.25, 0.625], ["O", "8d", 0.1894, 0.5585, 0.6903]], "relaxed_in": "r²SCAN+U (U = 1.4 eV on Ti)", "starting_structure": "a measured one from the Crystallography Open Database"}, "ground_state": {"method": "r²SCAN+U", "program": "dft", "energy_above_hull_meV_per_atom": 0, "magnetic_order": "ferromagnetic"}, "notes_on_the_results": {"notes": ["Perturbation theory here doesn't take r²SCAN+U with spin, so the crystal was relaxed again in PBEsol+U, with a U of 4 eV on Ti. These results are for that crystal, and the structure that is given is the one from which it began. The new cell is 0.5% smaller, and its gap on the k-mesh is 2.28 eV.", "The measured lines, matched by symmetry and order, are from Kovaleva et al. (arXiv:0811.4404; at 25 K).", "The Born charges, as means over directions and each element's atoms, are 3.90 for Y, 3.57 for Ti and −2.49 for O.", "The remaining notes are on the crystal's structure and ground state.", "Learned potentials relaxed some other structures of this formula and put them higher, and DFT didn't calculate them, so one may still be lower."]}, "run_times": {"this_property": ["PBEsol+U single point, 5 runs (20 atoms, spin-polarised): from 4 s (24 k-points, light settings) to 27 s (180 k-points) on 4 vCPUs (AMD EPYC), summing to 64 s.", "PBEsol+U search for the lowest filling of the orbitals, 2 runs (20 atoms, 18 k-points, spin-polarised, light settings): 5 to 60 s each on 4 vCPUs (AMD EPYC).", "PBEsol+U relaxation (20 atoms, 36 k-points, spin-polarised, 9 steps): 89 s on 4 vCPUs (AMD EPYC).", "PBEsol+U single point with band energies, 2 runs (20 atoms, 180 k-points, spin-polarised): 10 s (bands at 32 k-points) and 20 s (bands at 73 k-points) on 16 vCPUs (AMD EPYC).", "PBEsol+U DFPT Γ-point phonons, permittivity and Born charges with their ground state (20 atoms, 72 k-points, 288-point k-mesh for the field's response in a reduced basis, spin-polarised): 6.5 min on 16 vCPUs (AMD EPYC).", "Together these used 2.1 vCPU-hours."]}}